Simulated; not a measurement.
{"formula": "BaSr4Al5Sn", "space_group": "P-6m2", "property": "Bader charges", "method": {"name": "r²SCAN, with Bader's analysis of the density", "program": "our DFT code", "known_error": "In our tests on over 100 crystals, our DFT code's and VASP's mean charges of an element differed by 0.01 e in the median, and by about 0.3 e at most, in perchlorates, where our DFT code's match a calculation with all the electrons."}, "notes": ["Sites are numbered by element in the order of the structure's list, and are given only where an element's atoms differ by 0.05 e or more.", "A Bader charge is not an oxidation state: in a salt it's usually smaller, and in an alloy it also counts how the atoms share the space.", "Our own script averages the atoms' charges, and gives any maximum of the density on a bond between two like atoms of a non-metal or metalloid to those atoms.", "Electrons between the atoms, as in an electride, count as an atom's unless the density has a maximum there.", "The values leave out spin–orbit coupling."], "structure": {"cell": {"a": 5.873, "c": 10.981}, "sites": [["Ba", "1a", 0, 0, 0], ["Sr", "2h", "1/3", "2/3", 0.328], ["Sr", "2i", "2/3", "1/3", 0.1964], ["Al", "2g", 0, 0, 0.3129], ["Al", "3k", 0.8265, 0.1735, 0.5], ["Sn", "1c", "1/3", "2/3", 0]], "relaxed_in": "r²SCAN", "starting_structure": "a calculated one from the Open Quantum Materials Database"}, "values": {"mean_charges_e": {"Ba": 1.03, "Sr": 1.25, "Al": -0.76, "Sn": -2.21}, "charges_of_unlike_sites_e": {"Al1": -1.07, "Al2": -0.56}, "mean_basin_volumes_Å3": {"Ba": 30.2, "Sr": 22.7, "Al": 29.3, "Sn": 60.5}}, "ground_state": {"method": "r²SCAN", "program": "our DFT code", "energy_above_hull_meV_per_atom": 30, "magnetic_order": "none"}, "run_times": {"this_property": ["Our DFT code, r²SCAN single point with Bader charges (11 atoms, 405 k-points): 38 s on 4 vCPUs (AMD EPYC)."]}}